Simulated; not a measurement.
{"formula": "LuAu2", "space_group": "I4/mmm", "property": "relaxed structure and formation energy", "method": {"name": "r²SCAN", "program": "our DFT code", "known_error": "On alloys and other crystals with few anions or none in our tests, it missed measured formation enthalpies by 0.05 eV per atom and volumes by 1.5% on average. Its competing phases and elements may have used one too. Put on one zero, their energies agreed within 0.13 meV per atom in nine of ten, but about one magnetic run in fifty ended in another state."}, "notes": ["A learned potential took the relaxation's first steps, and DFT finished it. No distortion of lower symmetry was looked for, except any that an order of spins or orbitals brings, so the crystal may be unstable against one.", "The values with spin–orbit coupling rest on a further run, with no atom moved. All the others leave it out. In our tests on six compounds, our DFT code and VASP differed by 0.01 eV per atom on average in the coupling's effect on the formation energy.", "The hull is built from a list of measured and predicted phases of these elements, in the same method. Most of those were relaxed by a learned potential and then loosely by DFT, which in a few left the potential's cell as it was.", "In our tests the cohesive energies of 22 transition metals missed by 0.4 eV per atom on average, and a compound carries its elements' errors in proportion.", "The states at the Fermi level are averaged over about 0.1 eV.", "The formation energy is relative to hcp Lu (ferromagnetic in r²SCAN, unlike the real metal; the moments lower it by about 25 meV per atom) and fcc Au."], "structure": {"cell": {"a": 3.652, "c": 8.906}, "sites": [["Lu", "2a", 0, 0, 0], ["Au", "4e", 0, 0, 0.3356]], "relaxed_in": "r²SCAN", "before_relaxation": {"source": "a calculated one from the Materials Project", "space_group": "I4/mmm", "cell": {"a": 3.645, "c": 8.897}, "sites": [["Lu", "2a", 0, 0, 0], ["Au", "4e", 0, 0, 0.3361]]}}, "values": {"formation_energy_eV_per_atom": -0.918, "energy_above_hull_meV_per_atom": 0, "cohesive_energy_eV_per_atom": 4.64, "band_gap_eV": 0.0, "states_at_fermi_level_per_eV_per_atom": 0.31, "unenhanced_sommerfeld_coefficient_mJ_per_K2_per_mol_of_atoms": 0.73, "density_g_per_cm3": 15.91, "volume_Å3_per_atom": 19.79, "magnetic_order": "none", "formation_energy_with_spin_orbit_eV_per_atom": -0.933, "band_gap_with_spin_orbit_eV": 0.0, "states_at_fermi_level_with_spin_orbit_per_eV_per_atom": 0.32, "dimensions_of_bonding": 3, "is_polar": false, "nearest_neighbours_Å": {"Au–Au": 2.93, "Lu–Au": 2.97}, "neighbours": {"Lu": "10 Au (8 at 2.97 and 2 at 2.99 Å)", "Au": "5 Au (1 at 2.93 and 4 at 3.00 Å) and 5 Lu (4 at 2.97 and 1 at 2.99 Å)"}, "shortest_distances_of_other_pairs_Å": {"Lu–Lu": 3.65}, "lowest_mixture_of_other_formulas": [{"formula": "LuAu3", "space_group": "Pmmn", "share_of_atoms": 0.533, "formation_energy_eV_per_atom": -0.738, "structure_is_from": "the Materials Project"}, {"formula": "Lu3Au4", "space_group": "R-3", "share_of_atoms": 0.467, "formation_energy_eV_per_atom": -0.902, "structure_is_by_analogy": true}], "energy_above_that_mixture_meV_per_atom": -104}, "notes_on_the_results": {"notes": ["Learned potentials relaxed some other structures of this formula and put them higher, and DFT didn't calculate them. The nearest are in space groups Imma and P6/mmm, and are estimated to lie about 140 and 155 meV per atom higher.", "The relaxed crystal is itself among the listed phases, one from the Materials Project, and the Materials Project or the COD lists a sample in its space group.", "No lower state came from starting with parallel spins."]}, "run_times": {"relaxation_and_ground_state": ["Our DFT code, r²SCAN single point, 4 runs (3 atoms): from 5 s (512 k-points, light settings) to 7 s (512 k-points, spin-polarised, light settings) on 4 vCPUs (AMD EPYC), summing to 26 s.", "Our DFT code, r²SCAN relaxation (3 atoms, 600 k-points, 5 steps): 10 s on 4 vCPUs (AMD EPYC).", "Our DFT code, r²SCAN relaxation (3 atoms, 3,888 k-points, 4 steps): 9 s on 16 vCPUs (AMD EPYC).", "Our DFT code, r²SCAN single point with band energies (3 atoms, 864 k-points, bands at 336 k-points): 11 s on 4 vCPUs (AMD EPYC).", "Our DFT code, r²SCAN single point with density of states (3 atoms, 3,087 k-points): 14 s on 4 vCPUs (AMD EPYC).", "Our DFT code, r²SCAN+SOC single point with density of states (3 atoms, 3,087 k-points): 15 s on 16 vCPUs (AMD EPYC).", "Together these used 10 vCPU-minutes."]}}